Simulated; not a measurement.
{"formula": "Sr5In6", "space_group": "P-6m2", "property": "plasma frequency and Fermi velocity", "method": {"name": "r²SCAN", "program": "The DFT code and BoltzTraP2 26.3.1", "known_error": "In our tests on 28 metals, its plasma frequencies missed the measured ones by 13% in the median and were mostly too high, most of all in the magnets Fe and FeSn, at 1.7 and 2.6 times the measured."}, "notes": ["BoltzTraP2 interpolated the bands from 819 irreducible k-points. The sums over the Fermi surface are at 300 K, without spin–orbit coupling. The plasma frequency is Drude's, unscreened. All electrons are taken to have one mean free path λ, which isn't calculated. Correlations that make electrons heavier are left out."], "values": {"plasma_frequency_eV": 2.73, "rms_fermi_velocity_1e5_m_per_s": 4.83, "resistivity_times_mean_free_path_1e-16_ohm_m2": 34.2, "lowest_plasma_frequency_eV": 2.63, "highest_plasma_frequency_eV": 2.77, "resistivity_times_mean_free_path_along_best_axis_1e-16_ohm_m2": 33.5, "resistivity_times_mean_free_path_along_worst_axis_1e-16_ohm_m2": 35.9}, "structure": {"cell": {"a": 6.102, "c": 11.323}, "sites": [["Sr", "1a", 0, 0, 0], ["Sr", "2h", "1/3", "2/3", 0.3251], ["Sr", "2i", "2/3", "1/3", 0.1858], ["In", "1c", "1/3", "2/3", 0], ["In", "2g", 0, 0, 0.2861], ["In", "3k", 0.8281, 0.1719, 0.5]], "relaxed_in": "r²SCAN", "starting_structure": "a calculated one from the Alexandria database"}, "ground_state": {"method": "r²SCAN", "program": "dft", "energy_above_hull_meV_per_atom": 79, "magnetic_order": "none"}, "notes_on_the_results": {"notes": ["The plasma frequency is 2.77 eV in the ab plane and 2.63 along c, with a root mean square of 2.73. On their own k-mesh, these sums have 0.41 states per eV and atom at the Fermi level.", "The resistivity times λ is 33.5 × 10⁻¹⁶ Ω m² in the ab plane and 35.9 along c, with a harmonic mean of 34.2."]}, "run_times": {"this_property": ["r²SCAN single point with band energies (11 atoms, 196 k-points, bands at 30 k-points): 26 s on 4 vCPUs (AMD EPYC).", "r²SCAN single point with band energies, 8 runs (11 atoms, 196 k-points): from 13 s (bands at 64 k-points) to 50 s (bands at 819 k-points) on 16 vCPUs (AMD EPYC), summing to 4.2 min.", "BoltzTraP2, band interpolation and Boltzmann transport, 5 runs (11 atoms, 6 bands): from 3 s (30 irreducible k-points) to 10 s (819 irreducible k-points) on 4 vCPUs (AMD EPYC), summing to 24 s.", "Together these used 71 vCPU-minutes."]}}